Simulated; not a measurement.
{"formula": "CsSb2F7", "space_group": "C2/c", "property": "electronic permittivity and Born charges", "method": {"name": "HSE06 perturbation theory, with the ions held, on the structure from r²SCAN", "program": "dft", "known_error": "In our tests of HSE06 on 19 crystals without moments, the electronic permittivity was typically 2% from the measured one, and at worst 35% too low."}, "notes": ["The indices and the reflectance, at normal incidence, hold well below the gap and above the vibrations, and the polarisability is by Clausius and Mossotti's relation. A single permittivity is a mean over directions, and the single index and the reflectance follow from the mean electronic permittivity. The principal indices are listed lowest first, and the birefringence is their spread.", "Tensors have x along a and y in the plane of a and b, and a Born tensor is that of the atom at its site's listed position, with a row for each direction of the field. An element's sites are numbered in the structure's order.", "The structure's stability wasn't tested in HSE06.", "The values leave out spin–orbit coupling.", "The remaining notes are on the crystal's structure and ground state.", "The gap of a halide in r²SCAN is typically 25 to 35% too narrow, by our tests."], "structure": {"cell": {"a": 19.306, "b": 6.877, "c": 5.516, "beta": 90.44}, "sites": [["Cs", "4c", 0.25, 0.25, 0], ["Sb", "8f", 0.0814, 0.2324, 0.5332], ["F", "4e", 0, 0.9203, 0.25], ["F", "8f", 0.0814, 0.3799, 0.8369], ["F", "8f", 0.1316, 0.0198, 0.6961], ["F", "8f", 0.1777, 0.3317, 0.4955]], "relaxed_in": "r²SCAN", "starting_structure": "a measured one from the Crystallography Open Database"}, "values": {"electronic_permittivity": 2.46, "refractive_index": 1.57, "principal_refractive_indices": [1.535, 1.58, 1.593], "birefringence": 0.058, "reflectance_below_the_gap": 0.049, "electronic_polarisability_Å3_per_formula_unit": 14.3, "electronic_permittivity_tensor": [[2.46, 0, -0.09], [0, 2.5, 0], [-0.09, 0, 2.43]], "born_charges_e": [{"site": "Cs", "mean": 1.39, "tensor": [[1.56, -0.04, 0.02], [0.05, 1.24, -0.03], [-0.01, 0.01, 1.37]]}, {"site": "Sb", "mean": 3.55, "tensor": [[3.64, 0.49, -0.4], [0.33, 3.57, 0.12], [-0.43, -0.23, 3.45]]}, {"site": "F1", "mean": -1.44, "tensor": [[-1.72, 0, 0.95], [0, -1.17, 0], [0.7, 0, -1.44]]}, {"site": "F2", "mean": -1.16, "tensor": [[-0.66, 0, 0.08], [-0.06, -1.28, -0.85], [-0.03, -0.62, -1.54]]}, {"site": "F3", "mean": -1.2, "tensor": [[-1.0, 0.24, -0.16], [0.4, -1.49, 0.67], [-0.14, 0.6, -1.11]]}, {"site": "F4", "mean": -1.17, "tensor": [[-1.9, -0.44, -0.01], [-0.51, -0.84, 0.01], [0.25, 0.12, -0.77]]}]}, "ground_state": {"method": "r²SCAN", "program": "dft", "energy_above_hull_meV_per_atom": 0, "magnetic_order": "none"}, "run_times": {"this_property": ["HSE06 single point (20 atoms, 9 k-points): 13 s on 16 vCPUs (AMD EPYC).", "HSE06 DFPT permittivity and Born charges with their ground state (20 atoms, 9 k-points, further k-points of its own for the field's response): 62 s on 16 vCPUs (AMD EPYC).", "Together these used 20 vCPU-minutes."]}}